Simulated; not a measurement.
{"series": "Wet etching by HF, with 6 further water molecules: Si(SiH₃)–SiH₃, with H or OH on the centre", "what_changes": "the number of OH groups on the centre", "about": "These values are gathered from the members' own records, and the series may have further members that aren't given here. A pair of members is compared in the methods that have both. The methods disagree on it if two put it in opposite orders, each by more than any stated margin, and it's otherwise too close to tell if one is within that margin. Signs are counted likewise. A percentage is null where the mean size is within the margin. Agreement between methods doesn't show that they're right.", "quantities": [{"quantity": "the free-energy barrier at 25 °C, in kJ/mol, as the largest rise from the separate reactants, their complex or an intermediate", "methods_and_checks": ["Each cluster is a free molecule, whose name gives the bond that breaks after a dash, or as atoms 1 and 2 of its SMILES, and one step's rate isn't a film's etch rate. The functionals' values are def2-TZVPD single points by PySCF 2.15.1, in SMD water unless another continuum is named, on B3LYP-D4's structures, which a learned potential proposed, and with B3LYP-D4's vibrations. Any CCSD(T) is Psi4 1.11's DLPNO, with MP2's correction to the basis limit and ωB97M-V's solvation. The separate reactants are the cluster alone, and the etchant with its waters, each at 1 mol/L but for water, which is pure. Every method's barrier is along the path whose top is the lowest found by ωB97M-V, though it may start from a minimum beside that path, and every method's highest free energy is on that same path, which needn't be the lowest by the other methods. These calculations missed their check against measurements. ωB97M-V's barriers are 13 kJ/mol (17%) off on average for molecules in water, and order 49 of 53 clearly different pairs rightly, but its differences are about as far off as the measured ones are large. Against films' etch rates it's 27 kJ/mol (30%) off for Si, Ge and their compounds, and 44 (54%) too low for metals' oxides. It orders only 24 of 35 clear pairs of films rightly, and wrongly makes nitride faster than silica in dilute HF, and Ge slower than Si in H₂O₂."], "members": [{"member": "SiH₂(SiH₃)–SiH₃", "note": "Associative.", "ωB97M-V": 104.3, "PBE0-D3(BJ)": 111.0, "r²SCAN-D4": 105.5, "LC-ωPBE-D3(BJ)": 118.3, "ωB97M-V in C-PCM": 113.6}, {"member": "Si(SiH₃)(OH)₂–SiH₃", "note": "Associative. Its record lists a doubt.", "ωB97M-V": 62.9, "PBE0-D3(BJ)": 69.2, "r²SCAN-D4": 62.9, "LC-ωPBE-D3(BJ)": 88.5, "ωB97M-V in C-PCM": 71.1}], "agreement": {"margin": 4.0, "all methods": {"on_each_member's_sign": {"agree": 2, "disagree": 0}, "on_each_pair's_order": {"agree": 1, "disagree": 0}}, "PBE0-D3(BJ) against ωB97M-V": {"on_each_member's_sign": {"agree": 2, "disagree": 0}, "on_each_pair's_order": {"agree": 1, "disagree": 0}, "mean_difference": 6.5, "mean_absolute_difference_as_percent_of_the_mean_size": 7.8, "mean_absolute_difference_in_changes_between_members_as_percent_of_their_mean_size": 1.0}, "r²SCAN-D4 against ωB97M-V": {"on_each_member's_sign": {"agree": 2, "disagree": 0}, "on_each_pair's_order": {"agree": 1, "disagree": 0}, "mean_difference": 0.6, "mean_absolute_difference_as_percent_of_the_mean_size": 0.7, "mean_absolute_difference_in_changes_between_members_as_percent_of_their_mean_size": 2.9}, "LC-ωPBE-D3(BJ) against ωB97M-V": {"on_each_member's_sign": {"agree": 2, "disagree": 0}, "on_each_pair's_order": {"agree": 1, "disagree": 0}, "mean_difference": 19.8, "mean_absolute_difference_as_percent_of_the_mean_size": 23.7, "mean_absolute_difference_in_changes_between_members_as_percent_of_their_mean_size": 28.0}, "ωB97M-V in C-PCM against ωB97M-V": {"on_each_member's_sign": {"agree": 2, "disagree": 0}, "on_each_pair's_order": {"agree": 1, "disagree": 0}, "mean_difference": 8.75, "mean_absolute_difference_as_percent_of_the_mean_size": 10.5, "mean_absolute_difference_in_changes_between_members_as_percent_of_their_mean_size": 2.7}}}, {"quantity": "the path's highest free energy above the separate reactants at 25 °C, in kJ/mol", "methods_and_checks": ["Each cluster is a free molecule, whose name gives the bond that breaks after a dash, or as atoms 1 and 2 of its SMILES, and one step's rate isn't a film's etch rate. The functionals' values are def2-TZVPD single points by PySCF 2.15.1, in SMD water unless another continuum is named, on B3LYP-D4's structures, which a learned potential proposed, and with B3LYP-D4's vibrations. Any CCSD(T) is Psi4 1.11's DLPNO, with MP2's correction to the basis limit and ωB97M-V's solvation. The separate reactants are the cluster alone, and the etchant with its waters, each at 1 mol/L but for water, which is pure. Every method's barrier is along the path whose top is the lowest found by ωB97M-V, though it may start from a minimum beside that path, and every method's highest free energy is on that same path, which needn't be the lowest by the other methods. These calculations missed their check against measurements. ωB97M-V's barriers are 13 kJ/mol (17%) off on average for molecules in water, and order 49 of 53 clearly different pairs rightly, but its differences are about as far off as the measured ones are large. Against films' etch rates it's 27 kJ/mol (30%) off for Si, Ge and their compounds, and 44 (54%) too low for metals' oxides. It orders only 24 of 35 clear pairs of films rightly, and wrongly makes nitride faster than silica in dilute HF, and Ge slower than Si in H₂O₂."], "members": [{"member": "SiH₂(SiH₃)–SiH₃", "ωB97M-V": 104.3, "PBE0-D3(BJ)": 111.0, "r²SCAN-D4": 105.5, "LC-ωPBE-D3(BJ)": 118.3, "ωB97M-V in C-PCM": 113.6}, {"member": "Si(SiH₃)(OH)₂–SiH₃", "ωB97M-V": 62.9, "PBE0-D3(BJ)": 69.2, "r²SCAN-D4": 62.9, "LC-ωPBE-D3(BJ)": 88.5, "ωB97M-V in C-PCM": 71.1}], "agreement": {"margin": 4.0, "all methods": {"on_each_member's_sign": {"agree": 2, "disagree": 0}, "on_each_pair's_order": {"agree": 1, "disagree": 0}}, "PBE0-D3(BJ) against ωB97M-V": {"on_each_member's_sign": {"agree": 2, "disagree": 0}, "on_each_pair's_order": {"agree": 1, "disagree": 0}, "mean_difference": 6.5, "mean_absolute_difference_as_percent_of_the_mean_size": 7.8, "mean_absolute_difference_in_changes_between_members_as_percent_of_their_mean_size": 1.0}, "r²SCAN-D4 against ωB97M-V": {"on_each_member's_sign": {"agree": 2, "disagree": 0}, "on_each_pair's_order": {"agree": 1, "disagree": 0}, "mean_difference": 0.6, "mean_absolute_difference_as_percent_of_the_mean_size": 0.7, "mean_absolute_difference_in_changes_between_members_as_percent_of_their_mean_size": 2.9}, "LC-ωPBE-D3(BJ) against ωB97M-V": {"on_each_member's_sign": {"agree": 2, "disagree": 0}, "on_each_pair's_order": {"agree": 1, "disagree": 0}, "mean_difference": 19.8, "mean_absolute_difference_as_percent_of_the_mean_size": 23.7, "mean_absolute_difference_in_changes_between_members_as_percent_of_their_mean_size": 28.0}, "ωB97M-V in C-PCM against ωB97M-V": {"on_each_member's_sign": {"agree": 2, "disagree": 0}, "on_each_pair's_order": {"agree": 1, "disagree": 0}, "mean_difference": 8.75, "mean_absolute_difference_as_percent_of_the_mean_size": 10.5, "mean_absolute_difference_in_changes_between_members_as_percent_of_their_mean_size": 2.7}}}, {"quantity": "the free energy of the whole reaction with the neutral reagent, between separate molecules with no explicit water at 25 °C, in kJ/mol", "methods_and_checks": ["Each cluster is a free molecule, whose name gives the bond that breaks after a dash, or as atoms 1 and 2 of its SMILES, and one step's rate isn't a film's etch rate. The functionals' values are def2-TZVPD single points by PySCF 2.15.1, in SMD water unless another continuum is named, on B3LYP-D4's structures, which a learned potential proposed, and with B3LYP-D4's vibrations. Any CCSD(T) is Psi4 1.11's DLPNO, with MP2's correction to the basis limit and ωB97M-V's solvation. The separate reactants are the cluster alone, and the etchant with its waters, each at 1 mol/L but for water, which is pure.", "Against eight measured equilibria, ωB97M-V's net reactions are 28 kJ/mol (109%) too favourable for the four in which HF replaces a borate's OH, and 6 (47%) off on average for the rest.", "Against the NBS tables (Wagman et al., J. Phys. Chem. Ref. Data 11, Suppl. 2, 1982), ωB97M-V in SMD hydrates a lone HF 14 kJ/mol (43%) too weakly, and a water 4 kJ/mol (16%) too strongly, which by itself makes the side with HF too high."], "members": [{"member": "SiH₂(SiH₃)–SiH₃", "ωB97M-V": -104.9, "PBE0-D3(BJ)": -81.4, "r²SCAN-D4": -97.3, "LC-ωPBE-D3(BJ)": -89.7, "CCSD(T)": -98.3, "ωB97M-V in C-PCM": -106.2}, {"member": "Si(SiH₃)(OH)₂–SiH₃", "ωB97M-V": -163.4, "PBE0-D3(BJ)": -140.1, "r²SCAN-D4": -158.7, "LC-ωPBE-D3(BJ)": -147.7, "CCSD(T)": -158.3, "ωB97M-V in C-PCM": -165.0}], "agreement": {"margin": 4.0, "all methods": {"on_each_member's_sign": {"agree": 2, "disagree": 0}, "on_each_pair's_order": {"agree": 1, "disagree": 0}}, "PBE0-D3(BJ) against ωB97M-V": {"on_each_member's_sign": {"agree": 2, "disagree": 0}, "on_each_pair's_order": {"agree": 1, "disagree": 0}, "mean_difference": 23.4, "mean_absolute_difference_as_percent_of_the_mean_size": 17.4, "mean_absolute_difference_in_changes_between_members_as_percent_of_their_mean_size": 0.3}, "r²SCAN-D4 against ωB97M-V": {"on_each_member's_sign": {"agree": 2, "disagree": 0}, "on_each_pair's_order": {"agree": 1, "disagree": 0}, "mean_difference": 6.15, "mean_absolute_difference_as_percent_of_the_mean_size": 4.6, "mean_absolute_difference_in_changes_between_members_as_percent_of_their_mean_size": 5.0}, "LC-ωPBE-D3(BJ) against ωB97M-V": {"on_each_member's_sign": {"agree": 2, "disagree": 0}, "on_each_pair's_order": {"agree": 1, "disagree": 0}, "mean_difference": 15.5, "mean_absolute_difference_as_percent_of_the_mean_size": 11.5, "mean_absolute_difference_in_changes_between_members_as_percent_of_their_mean_size": 0.9}, "CCSD(T) against ωB97M-V": {"on_each_member's_sign": {"agree": 2, "disagree": 0}, "on_each_pair's_order": {"agree": 1, "disagree": 0}, "mean_difference": 5.85, "mean_absolute_difference_as_percent_of_the_mean_size": 4.4, "mean_absolute_difference_in_changes_between_members_as_percent_of_their_mean_size": 2.6}, "ωB97M-V in C-PCM against ωB97M-V": {"on_each_member's_sign": {"agree": 2, "disagree": 0}, "on_each_pair's_order": {"agree": 1, "disagree": 0}, "mean_difference": -1.45, "mean_absolute_difference_as_percent_of_the_mean_size": 1.1, "mean_absolute_difference_in_changes_between_members_as_percent_of_their_mean_size": 0.5}}}]}